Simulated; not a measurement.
{"fragment": "HCOOH", "formula": "CH2O2", "covered_by": "CO*, 10 in the cell, or 9.9 a nm²", "face": "Rh(111)", "about": "Part of a network of reactions for the thermal atomic layer deposition of Rh on itself. The slab was cut from the crystal at rev-vdW-DF2's lattice (a = 3.811 Å), and is 6.6 Å thick, with its lowest 50% of atoms held. In rev-vdW-DF2's tests of this slab with Cl, CO and an adatom, a finer k-mesh than the energies' moved an energy of adsorption by up to 0.01 eV (0.6%), a wider cell (where the site was the same) by 0.04 eV (2.1%), and more held layers by 0.06 eV (3.0%), where the percentages are of those energies' mean size. The clean slab has no moment in rev-vdW-DF2, but r²SCAN+rVV10 has a magnetic state that is 3 meV an atom lower, which isn't used.", "method": "Plane-wave PAW DFT in our DFT code. rev-vdW-DF2 made the structures and vibrations, from starts that learned potentials proposed, and r²SCAN+rVV10, optB88-vdW and RPBE are single points on those structures. optB88-vdW is close kin to rev-vdW-DF2, so their agreement shows little. RPBE has no dispersion, so it binds large fragments too weakly, to the slab and to each other. A star marks what is adsorbed. Energies are electronic, with no zero-point energy unless they say so. PET-MAD ran with D3 dispersion. The slab is Rh64, with its lowest 32 atoms held, in a cell of 1.01 nm² by 25 Å, with a dipole correction. Its k-mesh is 2×2 shifted for structures and 3×3 shifted for energies, which are extrapolated from a Gaussian smearing of 0.2 eV. Each energy had a search for lower electronic states. rev-vdW-DF2's also tested for a magnet, and the other methods have spin only where it found one. In a bond or a structure the slab's atoms are marked (s) and the layer's (l), and z is from the slab's highest atom under the layer alone. Atoms count as bonded within 1.22 times the sum of their covalent radii plus 0.1 Å, and hollows of different stacking aren't told apart. Wavenumbers are with the slab held still, so by the reduced mass the stretch of a bond to one of its atoms is too low, by up to about half where that atom is much the lighter. The layer is held still too, so the stretch of a heavy atom's bond to one of its light atoms can be several times too low. The layer's copies are spectators, and whatever the equation names is added to them. Every structure has that same count, which stay whole on the slab but are arranged anew, and its energy is taken against the layer alone, as its own search arranged it, which needn't be the lowest way. What is added can squeeze the spectators into the rest of a small cell, which can cost more than on a wide face at this coverage. Only a metal atom that is added, bare or in a complex, may bond to spectators, and not if one of its ligands is their like. Any other bond to one counts as another species, and so as another step. Whether such a layer would form, or last at a process's temperature, isn't tested here.", "the_layer_alone_in_rev-vdW-DF2": {"copies_by_their_bonds": {"C to 3 Rh": 6, "C to 2 Rh": 2, "C to 1 Rh": 2}}, "known_errors": ["Against 9 binding energies of H, O and small molecules on Ru, Rh and Ir, derived from measurements, the mean absolute error was 0.33 eV (29% of the mean size) in rev-vdW-DF2, 0.49 (43%) in r²SCAN+rVV10, 0.33 (29%) in optB88-vdW and 0.29 (25%) in RPBE. In rev-vdW-DF2, all of them were too strong. RPBE's error is mostly that of NH₃ and two alkanes, which it binds too weakly or not at all. In rev-vdW-DF2, 7 differences between them of over 0.2 eV (0.61 on average) were 25% off, and 100% had the right sign. So rev-vdW-DF2 missed our pass mark (0.2 eV and 25%, with differences under 50% off and 85% right in sign). Trends between faces are barely tested. No measured case had a halogen, a precursor or a large ligand, or was on Mo or a compound.", "That check is of clean faces. Among spectators only two values were checked, water's binding among O on Ru and CO's barrier to burning among O on Rh (with 0.44 of a layer, against the measured 0.5), and the mean absolute error was 0.18 eV (20% of the mean size) in rev-vdW-DF2, 0.33 (37%) in r²SCAN+rVV10, 0.18 (21%) in optB88-vdW and 0.27 (30%) in RPBE. These are too few for a pass.", "A lower arrangement may exist. A fragment that is no step's reactant has seldom had such a start.", "Of 161 random states and tops on covered faces, a search twice as long from another seed found one lower by over 0.1 eV for 29 (18%), by 1.12 eV at most, and only a higher one for 25. It found one for 1 of the 2 that had none.", "In 14 random cases with no spin in the narrower cells, VASP's r²SCAN+rVV10 gave the saddles' heights over their two ends within 0.008 eV of this program's on average (1.0% of their mean size), and 0.04 eV at worst."], "search": "The learned potential PET-MAD relaxed 72 starts, and then 32 changes to the lowest. Another learned potential relaxed the lowest again. DFT relaxed 5 of the proposed structures.", "reaction": "HCOOH(g) → HCOOH*", "its_energy_eV": {"covered": {"rev-vdW-DF2": -0.88, "r²SCAN+rVV10": -1.17, "optB88-vdW": -0.97, "RPBE": 0.23, "range": "1.40 eV, 172% of their mean size (0.29 eV without RPBE)", "signs": "differ, but only by RPBE's"}}, "in_rev-vdW-DF2": {"bonded": "O to 1 Rh", "bonds_to_the_slab_Å": {"O1–Rh(s)": [2.14]}, "own_bonds_Å": {"O1–C2": 1.24, "C2–H3": 1.1, "C2–O4": 1.31, "O4–H5": 0.99}, "bader_charge_e": 0.1, "bader_charges_e": {"O1": -1.16, "C2": 1.57, "H3": 0.15, "O4": -1.07, "H5": 0.62}, "work_function_eV": {"the_layer_alone": 7.07, "with_it": 6.54}, "wavenumbers_cm-1": "71 106 142 145 176 177 648 774 1011 1198 1344 1365 1625 3057 3368", "to_the_nearest_spectators_Å": ["H5–O(l) 1.95", "H3–O(l) 2.23", "C2–O(l) 3.03"], "structure_Å": "O1 0.00 0.00 1.96; C2 0.01 -0.36 3.14; H3 0.02 -1.41 3.48; O4 0.02 0.50 4.13; H5 0.02 1.42 3.75; Rh(s) 0.01 -0.22 -0.17; O(l) 0.02 2.93 2.51; O(l) -0.17 -3.44 2.58; O(l) 2.61 -1.75 2.48"}, "notes": ["So that value says nothing of the layer's effect, and isn't given."], "run_times": ["a search for a fragment's layers with the learned potential PET-MAD (104 atoms): 1,546 s on 16 vCPUs (AMD EPYC).", "anneals by molecular dynamics, and relaxations with a learned potential, and not DFT (84 atoms): 80 s on one shared H100.", "relaxations with a learned potential, and not DFT, 2 runs (84 to 89 atoms): 2 to 3 s each on one shared H100.", "rev-vdW-DF2 relaxation of a slab in our DFT code, 9 runs (84 to 89 atoms): 51 to 258 s each on 16 vCPUs (AMD EPYC, Intel Xeon).", "rev-vdW-DF2 single point on a slab in our DFT code, with a search for lower electronic states, 3 runs (84 to 89 atoms): 80 to 330 s each on 16 vCPUs (AMD EPYC, Intel Xeon).", "a search for a fragment's poses with the learned potential PET-MAD (69 atoms): 564 s on 16 vCPUs (AMD EPYC).", "a search for a fragment's poses among spectators with the learned potential PET-MAD (89 atoms): 577 s on 16 vCPUs (Intel Xeon).", "r²SCAN+rVV10 single point on a slab in our DFT code, with a search for lower electronic states, 2 runs (84 to 89 atoms): 171 to 282 s each on 16 vCPUs (AMD EPYC).", "optB88-vdW single point on a slab in our DFT code, with a search for lower electronic states, 2 runs (84 to 89 atoms): 48 to 223 s each on 16 vCPUs (AMD EPYC, Intel Xeon).", "RPBE single point on a slab in our DFT code, with a search for lower electronic states, 2 runs (84 to 89 atoms): 43 to 58 s each on 16 vCPUs (AMD EPYC, Intel Xeon).", "rev-vdW-DF2 force constants of an adsorbate by finite differences in our DFT code (89 atoms): 941 s on 16 vCPUs (Intel Xeon)."]}